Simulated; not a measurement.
{"formula": "Y3TlC", "space_group": "Pm-3m", "property": "electric field gradients and quadrupole couplings", "method": {"name": "r²SCAN", "program": "dft", "known_error": "In our tests on 74 crystals, 83 quadrupole couplings of various elements lay typically 10% from the measured ones, and within 25% four times in five, though small ones can be far off."}, "notes": ["The gradients are for atoms at rest. Vzz is the tensor's principal value of largest size.", "Spin–orbit coupling is left out, which can move the gradients at and beside Tl. In our tests it moved some heavy elements' by next to nothing, and Bi's in Bi₂Se₃ by over half."], "caution": "The crystal's structure or ground state is in some doubt; see the notes after the results.", "structure": {"cell": {"a": 4.91}, "sites": [["Y", "3c", 0, 0.5, 0.5], ["Tl", "1a", 0, 0, 0], ["C", "1b", 0.5, 0.5, 0.5]], "relaxed_in": "r²SCAN", "starting_structure": "a calculated one from the Materials Project"}, "values": {"sites": {"Y": {"Vzz_1e21_V_per_m2": -22.4, "asymmetry": 0.0, "Vzz_axis": "along ⟨100⟩ (towards a neighbouring C)"}, "Tl": {"Vzz_1e21_V_per_m2": 0.0}, "C": {"Vzz_1e21_V_per_m2": 0.0}}}, "ground_state": {"method": "r²SCAN", "program": "dft", "energy_above_hull_meV_per_atom": 0, "magnetic_order": "none"}, "notes_on_the_results": {"notes": ["Among the atoms of Y, Vzz lies along 3 different directions.", "The remaining notes are on the crystal's structure and ground state.", "The ground state's bands, in r²SCAN, touch or overlap only slightly, and that functional can close a real gap."]}, "run_times": {"this_property": ["r²SCAN single point with electric field gradients, 2 runs (5 atoms): 5 s (1,458 k-points) and 6 s (3,456 k-points) on 4 vCPUs (AMD EPYC)."]}}